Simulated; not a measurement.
{"material": "HfO2, as a (011) film at 0% biaxial strain", "wanted": "its permittivity, stiffness and piezoelectric constants", "series": ["HfO2, in a cell of 32 formula units, as a film at 0% strain: the film's plane changes", "Fluorite oxides, in a cell of 32 formula units, as a (011) film at 0% strain: the host changes", "HfO2, in a cell of 32 formula units, as a (011) film: the strain changes"], "method": "Plane-wave PAW DFT in our DFT code, at 0 K, in a neutral periodic cell of 32 formula units, Hf32O64, with a smooth cutoff centred at 570 eV (510 in HSE06). Structures were searched with the learned potential PET-MAD, and relaxed on the forces of r²SCAN+rVV10. The film is a bulk cell with no surfaces, whose plane is held at this strain from the same composition's stress-free polar phase (positive is tensile). It can stretch and shear out of that plane. The other phases are clamped to that plane, each in the lowest of the orientations that fit it best. One that wasn't found may last in an orientation that fits less well. Values in r²SCAN, PBEsol and LDA are each relaxed again in that functional, on its own lattice. Gaps are between the last filled and the first empty level on four k-points that include Γ, after a search for lower electronic states, and HSE06's are on the r²SCAN+rVV10 structures. Optical permittivities and Born charges are by perturbation theory, on k-points that our DFT code refines. The ions' harmonic response, the stiffness and the Berry phases are by finite differences on the k-point (¼, ¼, ¼).", "definitions": "Permittivities are relative and at fixed strain, stiffnesses are at fixed field, and piezoelectric constants are the proper ones. All are those of one domain, with no part from moving walls, hopping defects or a change of phase. Axes 1, 2 and 3 are x, y and z, which lie along or near each cell's a, b and c. In the polar phase a is the long axis, and c points along the polarisation as counted from the fluorite structure. The tetragonal phase has a cell like the fluorite's, and its fourfold axis is that of its largest shift, which is usually a. d33f is along the normal of the film, with the plane across it clamped. A mean is a third of the trace. Stiffnesses are the slopes of the stress in the strained state, and C13 is that of σ3. The effective polar frequency is that at which one vibration with all the Born charges' strength would give the ions' part of the permittivity. The shifts are means along axis 3, for a field or a strain along it, and linearity is tested only there. Coordinations are Hoppe's effective ones.", "known_errors": ["Mean errors of r²SCAN+rVV10 against measurements at room temperature, with marks that were set beforehand: monoclinic and polar fluorites' static permittivity, 17% on 4 values (mark 25%); bulk yttria-stabilised zirconia's static permittivity, 21% on 4 values (mark 20%) and 44% on 1 change with doping, which misses; doped tetragonal and cubic films' static permittivity, 41% on 6 values (mark 25%), which misses; yttria-stabilised zirconia's optical permittivity, 9% on 1 value (mark 10%).", "For HfO2 and its alloys alone, the sizes were off by these amounts: static permittivity −31 to +145% (8 values).", "For ZrO2 and its alloys alone, the sizes were off by these amounts: static permittivity −11 to +27% (6 values); optical permittivity +9% (1 value).", "Laboratories differ by up to about half on these permittivities. Stiffnesses, piezoelectric constants, strained films and uncompensated vacancies weren't checked against measurements.", "Against denser k-meshes, in one or two doped cells, the semilocal permittivities, stiffnesses and e33 moved by 0.2% at most, and the shears' e by under 2%, but the one k-point splits tetragonal HfO2's two equal principal values by up to 6%.", "In 16 polar cells VASP, along our DFT code's patterns of shifts, differed on average by 2.9% in the ions' part of ε33, 3.7% in e33 and 0.6% in C33.", "In 3 doped hafnias, the standard deviation between two or three quasi-random arrangements was 0 to 2% in the monoclinic phase's mean static permittivity, 1 to 5% in the polar one's, 18 to 39% in the tetragonal one's and 7 to 43% in e33.", "In 5 doped zirconias, the standard deviation between two or three quasi-random arrangements was 0 to 1% in the monoclinic phase's mean static permittivity, 1 to 10% in the polar one's, 2 to 7% in the tetragonal one's and 3 to 32% in e33."], "doubts": ["Some of these results are doubtful; see the notes after them."], "phases": {"polar orthorhombic (Pca2₁)": {"mean_static_permittivity": {"r²SCAN+rVV10": 20.9, "r²SCAN": 21.6, "PBEsol": 22.3, "LDA": 21.1}, "static_permittivity_normal_to_the_film": {"r²SCAN+rVV10": 22.1, "r²SCAN": 22.8, "PBEsol": 23.4, "LDA": 22.1}, "static_permittivity_11_22_33": {"r²SCAN+rVV10": [18.7, 22.8, 21.3], "r²SCAN": [19.2, 23.7, 22.0], "PBEsol": [19.9, 24.7, 22.2], "LDA": [19.0, 23.5, 20.8]}, "mean_optical_permittivity": {"r²SCAN+rVV10": 4.73, "r²SCAN": 4.71, "PBEsol": 5.14, "LDA": 5.16}, "e33_C_per_m2": {"r²SCAN+rVV10": -1.4, "r²SCAN": -1.28, "PBEsol": -1.34, "LDA": -1.47}, "e31_C_per_m2": {"r²SCAN+rVV10": -1.56, "r²SCAN": -1.81, "PBEsol": -1.53, "LDA": -1.26}, "e32_C_per_m2": {"r²SCAN+rVV10": -1.44, "r²SCAN": -1.45, "PBEsol": -1.4, "LDA": -1.36}, "e15_C_per_m2": {"r²SCAN+rVV10": -0.23, "r²SCAN": -0.29, "PBEsol": -0.23, "LDA": -0.16}, "e24_C_per_m2": {"r²SCAN+rVV10": 0.64, "r²SCAN": 0.63, "PBEsol": 0.68, "LDA": 0.71}, "d33f_pm_per_V": {"r²SCAN+rVV10": -1.45, "r²SCAN": -1.37, "PBEsol": -1.33, "LDA": -1.31}, "C11_C22_C33_GPa": {"r²SCAN+rVV10": [414, 420, 408], "r²SCAN": [392, 419, 411], "PBEsol": [396, 400, 390], "LDA": [434, 420, 404]}, "C23_C13_C12_GPa": {"r²SCAN+rVV10": [135, 121, 160], "r²SCAN": [134, 112, 149], "PBEsol": [132, 120, 155], "LDA": [141, 136, 174]}, "C44_C55_C66_GPa": {"r²SCAN+rVV10": [99, 100, 143], "r²SCAN": [98, 94, 138], "PBEsol": [92, 93, 135], "LDA": [97, 103, 145]}, "gap_eV": {"r²SCAN+rVV10": 4.98, "r²SCAN": 4.98, "PBEsol": 4.38, "LDA": 4.37, "HSE06": 6.15}, "lattice_constants_A": {"r²SCAN+rVV10": [5.231, 5.018, 5.044], "r²SCAN": [5.247, 5.03, 5.059], "PBEsol": [5.228, 5.018, 5.041], "LDA": [5.182, 4.977, 4.997]}, "what_explains_them_in_r²SCAN+rVV10": {"volume_per_cation_site_A3": 33.1, "density_g_per_cm3": 10.56, "by_element": {"Hf": {"coordination": 6.8, "bond_A": 2.132, "bader_charge_e": 2.73, "mean_born_charge_e": 5.2, "shift_against_O_pm_per_MV_per_cm": 0.66, "shift_against_O_pm_per_percent_of_strain": -1.02}, "O": {"coordination": 3.4, "bond_A": 2.131, "bader_charge_e": -1.37, "mean_born_charge_e": -2.6}}, "mean_stress_in_the_plane_GPa": 0.0, "anions'_mean_polar_shift_A": 0.287, "effective_polar_frequency_per_cm": 312, "ions'_part_of_the_permittivity_33": {"linear": 16.6, "between fields of ±1 MV/cm": 16.6}, "with_the_ions_clamped": {"e33_C_per_m2": 0.62, "C33_GPa": 455}, "ions'_part_of_e33_C_per_m2": {"linear": -2.02, "between strains of ±0.5%": -2.02}}}, "tetragonal (P4₂/nmc)": {"orientation": "It has its fourfold axis in the film's plane.", "mean_static_permittivity": {"r²SCAN+rVV10": 99.7, "r²SCAN": 164.7, "PBEsol": 111.0, "LDA": 70.2}, "static_permittivity_normal_to_the_film": {"r²SCAN+rVV10": 168.2, "r²SCAN": 308.4, "PBEsol": 186.2, "LDA": 105.0}, "static_permittivity's_principal_values": {"r²SCAN+rVV10": [16.6, 114.4, 168.2], "r²SCAN": [16.5, 169.2, 308.4], "PBEsol": [17.6, 129.2, 186.2], "LDA": [17.7, 87.8, 105.0]}, "mean_optical_permittivity": {"r²SCAN+rVV10": 4.75, "r²SCAN": 4.72, "PBEsol": 5.16, "LDA": 5.19}, "gap_eV": {"r²SCAN+rVV10": 5.22, "r²SCAN": 5.26, "PBEsol": 4.58, "LDA": 4.51, "HSE06": 6.36}, "lattice_constants_A": {"r²SCAN+rVV10": [5.231, 5.039, 5.039], "r²SCAN": [5.247, 5.051, 5.051], "PBEsol": [5.228, 5.036, 5.036], "LDA": [5.182, 4.993, 4.992]}, "share_of_Hf_and_Zr_with_eight_bonds_of_those_that_vacancies_allow": {"r²SCAN+rVV10": 1.0, "r²SCAN": 1.0, "PBEsol": 1.0, "LDA": 1.0}, "what_explains_them_in_r²SCAN+rVV10": {"angles_deg": [89.8, 90.0, 90.0], "volume_per_cation_site_A3": 33.2, "density_g_per_cm3": 10.528, "by_element": {"Hf": {"coordination": 6.4, "bond_A": 2.134, "bader_charge_e": 2.74, "mean_born_charge_e": 5.26, "shift_against_O_pm_per_MV_per_cm": 5.25}, "O": {"coordination": 3.2, "bond_A": 2.134, "bader_charge_e": -1.37, "mean_born_charge_e": -2.63}}, "mean_stress_in_the_plane_GPa": 1.4, "anions'_mean_tetragonal_shift_along_a_b_c_A": [0.28, 0.0, 0.0], "effective_polar_frequency_per_cm": 129, "ions'_part_of_the_permittivity_33": {"linear": 136.3, "between fields of ±1 MV/cm": 126.0}}}, "monoclinic (P2₁/c)": {"orientation": "It has its long axis (when stress-free) at about 45° to the film's normal, its twofold axis in the film's plane and the normal within its acute angle.", "mean_static_permittivity": {"r²SCAN+rVV10": 22.7, "r²SCAN": 24.1, "PBEsol": 23.7, "LDA": 21.8}, "static_permittivity_normal_to_the_film": {"r²SCAN+rVV10": 18.3, "r²SCAN": 19.1, "PBEsol": 19.4, "LDA": 18.2}, "static_permittivity's_principal_values": {"r²SCAN+rVV10": [15.6, 23.9, 28.5], "r²SCAN": [16.1, 25.6, 30.6], "PBEsol": [16.6, 25.0, 29.7], "LDA": [15.7, 22.9, 26.9]}, "mean_optical_permittivity": {"r²SCAN+rVV10": 4.58, "r²SCAN": 4.55, "PBEsol": 4.96, "LDA": 4.98}, "gap_eV": {"r²SCAN+rVV10": 4.86, "r²SCAN": 4.9, "PBEsol": 4.27, "LDA": 4.23, "HSE06": 6.0}, "lattice_constants_A": {"r²SCAN+rVV10": [5.231, 5.08, 5.384], "r²SCAN": [5.247, 5.092, 5.402], "PBEsol": [5.228, 5.08, 5.383], "LDA": [5.182, 5.04, 5.33]}, "what_explains_them_in_r²SCAN+rVV10": {"angles_deg": [85.6, 90.0, 90.0], "volume_per_cation_site_A3": 35.67, "density_g_per_cm3": 9.8, "by_element": {"Hf": {"coordination": 6.3, "bond_A": 2.134, "bader_charge_e": 2.73, "mean_born_charge_e": 5.18, "shift_against_O_pm_per_MV_per_cm": 0.52}, "O": {"coordination": 3.2, "bond_A": 2.138, "bader_charge_e": -1.37, "mean_born_charge_e": -2.59}}, "mean_stress_in_the_plane_GPa": 11.2, "effective_polar_frequency_per_cm": 288, "ions'_part_of_the_permittivity_33": {"linear": 12.6, "between fields of ±1 MV/cm": 12.6}}}}, "r²SCAN+rVV10_structure_of_the_polar_phase": {"cell_A": [[10.462, 0.0, 0.0], [0.0, 10.037, 0.0], [0.0, 0.0, 10.087]], "fractional_positions": {"Hf": "0.9837 0.9912 0.0000; 0.9837 0.9912 0.5000; 0.0163 0.7588 0.7500; 0.0163 0.7588 0.2500; 0.9837 0.4912 0.0000; 0.9837 0.4912 0.5000; 0.0163 0.2588 0.7500; 0.0163 0.2588 0.2500; 0.7663 0.9912 0.7500; 0.7663 0.9912 0.2500; 0.7337 0.7587 0.0000; 0.7337 0.7587 0.5000; 0.7663 0.4912 0.7500; 0.7663 0.4912 0.2500; 0.7337 0.2587 0.0000; 0.7337 0.2587 0.5000; 0.4837 0.9912 0.0000; 0.4837 0.9912 0.5000; 0.5163 0.7588 0.7500; 0.5163 0.7588 0.2500; 0.4837 0.4912 0.0000; 0.4837 0.4912 0.5000; 0.5163 0.2588 0.7500; 0.5163 0.2588 0.2500; 0.2663 0.9912 0.7500; 0.2663 0.9912 0.2500; 0.2337 0.7587 0.0000; 0.2337 0.7587 0.5000; 0.2663 0.4912 0.7500; 0.2663 0.4912 0.2500; 0.2337 0.2587 0.0000; 0.2337 0.2587 0.5000", "O": "0.8672 0.8547 0.8749; 0.8828 0.8547 0.6249; 0.8672 0.8547 0.3749; 0.8828 0.8547 0.1249; 0.9344 0.5888 0.8183; 0.8157 0.5889 0.5683; 0.9344 0.5889 0.3183; 0.8157 0.5889 0.0682; 0.8672 0.3547 0.8749; 0.8828 0.3547 0.6249; 0.8672 0.3547 0.3749; 0.8828 0.3547 0.1249; 0.9344 0.0889 0.8183; 0.8157 0.0889 0.5682; 0.9344 0.0888 0.3183; 0.8157 0.0889 0.0682; 0.6172 0.8952 0.8749; 0.6329 0.8952 0.6249; 0.6172 0.8952 0.3749; 0.6329 0.8952 0.1249; 0.6843 0.6611 0.8182; 0.5657 0.6611 0.5683; 0.6843 0.6611 0.3182; 0.5657 0.6611 0.0683; 0.6172 0.3952 0.8749; 0.6329 0.3952 0.6249; 0.6172 0.3952 0.3749; 0.6329 0.3952 0.1249; 0.6843 0.1611 0.8182; 0.5657 0.1611 0.5683; 0.6843 0.1611 0.3182; 0.5657 0.1611 0.0683; 0.3672 0.8547 0.8749; 0.3828 0.8547 0.6249; 0.3672 0.8547 0.3749; 0.3828 0.8547 0.1249; 0.4344 0.5888 0.8183; 0.3157 0.5889 0.5683; 0.4344 0.5888 0.3183; 0.3157 0.5889 0.0683; 0.3672 0.3547 0.8749; 0.3828 0.3547 0.6249; 0.3672 0.3547 0.3749; 0.3828 0.3547 0.1249; 0.4344 0.0888 0.8183; 0.3157 0.0889 0.5682; 0.4344 0.0889 0.3183; 0.3157 0.0889 0.0683; 0.1172 0.8952 0.8749; 0.1329 0.8952 0.6249; 0.1172 0.8952 0.3749; 0.1329 0.8952 0.1249; 0.1843 0.6611 0.8182; 0.0657 0.6611 0.5683; 0.1843 0.6611 0.3182; 0.0657 0.6611 0.0683; 0.1172 0.3952 0.8749; 0.1329 0.3952 0.6249; 0.1172 0.3952 0.3749; 0.1329 0.3952 0.1249; 0.1843 0.1611 0.8182; 0.0657 0.1611 0.5683; 0.1843 0.1611 0.3182; 0.0657 0.1611 0.0683"}}, "notes_on_the_results": {"doubts": ["The methods disagree widely on the tetragonal phase's mean static permittivity: from 70.2 to 164.7."]}, "run_times": ["one phase's search with PET-MAD, and its r²SCAN+rVV10 relaxations in our DFT code, 3 runs (96 atoms): 83 to 106 s each on 4 vCPUs (AMD EPYC).", "one phase's r²SCAN+rVV10 relaxations in our DFT code as a clamped film, with starts and steps from PET-MAD, 3 runs (96 atoms): 129 to 563 s each on 8 vCPUs (AMD EPYC, Intel Xeon).", "r²SCAN+rVV10 relaxations and responses to fields and strains, for 3 phases, in our DFT code (96 atoms): 12,588 s on 16 vCPUs (Intel Xeon).", "the phases relaxed again in r²SCAN, in our DFT code, with steps from PET-MAD (96 atoms): 347 s on 8 vCPUs (AMD EPYC).", "r²SCAN relaxations and responses to fields and strains, for 3 phases, in our DFT code (96 atoms): 7,703 s on 16 vCPUs (Intel Xeon).", "the phases relaxed again in PBEsol, in our DFT code, with steps from PET-MAD (96 atoms): 260 s on 8 vCPUs (AMD EPYC).", "PBEsol relaxations and responses to fields and strains, for 3 phases, in our DFT code (96 atoms): 2,525 s on 16 vCPUs (Intel Xeon).", "the phases relaxed again in LDA, in our DFT code, with steps from PET-MAD (96 atoms): 218 s on 8 vCPUs (Intel Xeon).", "LDA relaxations and responses to fields and strains, for 3 phases, in our DFT code (96 atoms): 3,400 s on 16 vCPUs (Intel Xeon).", "HSE06 single points in our DFT code, with a search for lower electronic states (96 atoms): 31 s on one H100."]}